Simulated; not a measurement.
{"formula": "ScNb2Si2", "space_group": "P4/mbm", "property": "Bader charges", "method": {"name": "r²SCAN, with Bader's analysis of the density", "program": "our DFT code", "known_error": "In our tests on over 100 crystals, our DFT code's and VASP's mean charges of an element differed by 0.01 e in the median, and by about 0.3 e at most, in perchlorates, where our DFT code's match a calculation with all the electrons."}, "notes": ["A Bader charge is not an oxidation state: in a salt it's usually smaller, and in an alloy it also counts how the atoms share the space.", "Our own script averages the atoms' charges, and gives any maximum of the density on a bond between two like atoms of a non-metal or metalloid to those atoms.", "Electrons between the atoms, as in an electride, count as an atom's unless the density has a maximum there."], "structure": {"cell": {"a": 6.898, "c": 3.455}, "sites": [["Sc", "2a", 0, 0, 0], ["Nb", "4h", 0.169, 0.669, 0.5], ["Si", "4g", 0.3754, 0.8754, 0]], "relaxed_in": "r²SCAN", "starting_structure": "a calculated one from the Alexandria database"}, "values": {"mean_charges_e": {"Sc": 1.43, "Nb": 0.57, "Si": -1.28}, "mean_basin_volumes_Å3": {"Sc": 10.8, "Nb": 17.1, "Si": 18.6}}, "ground_state": {"method": "r²SCAN", "program": "our DFT code", "energy_above_hull_meV_per_atom": 34, "magnetic_order": "none"}, "run_times": {"this_property": ["Our DFT code, r²SCAN single point with Bader charges (10 atoms, 500 k-points): 26 s on 4 vCPUs (AMD EPYC)."]}}